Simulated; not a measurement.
{"formula": "LaCuPBr", "space_group": "R-3m", "property": "effective masses", "method": {"name": "r²SCAN+rVV10 without spin–orbit coupling or phonons, as the bare bands' conductivity masses, averaged over each edge's carriers at 300 K", "program": "The DFT code and BoltzTraP2 26.3.1", "known_error": "We have no test on bands as narrow as its holes', whose masses depend strongly on the functional, and whose real carriers often hop as small polarons, while in our tests the electrons' masses of 12 semiconductors were 8% off HSE06's."}, "notes": ["A carrier's mass is the harmonic mean over directions.", "The distance to the next band is the least at one k-point, among the states within 0.1 eV of the edge.", "Spin–orbit coupling splits a degenerate valence top, and can make the holes' density-of-states mass lighter.", "Coordinates of k are in the reciprocal axes of the conventional cell.", "The remaining notes are on the crystal's structure and ground state.", "r²SCAN+rVV10 puts Cu's and Ag's filled d levels too high, so such a compound's gap is typically 0.6 to 1.1 eV too narrow, and can close."], "structure": {"cell": {"a": 4.107, "c": 39.727}, "sites": [["La", "6c", 0, 0, 0.0784], ["Cu", "6c", 0, 0, 0.3113], ["P", "6c", 0, 0, 0.3708], ["Br", "6c", 0, 0, 0.2057]], "relaxed_in": "r²SCAN+rVV10", "starting_structure": "a calculated one from the Alexandria database"}, "values": {"electron_mass_mₑ": 0.84, "electron_masses_by_direction_mₑ": {"in the ab plane": 0.75, "along c": 1.1}, "electron_density_of_states_mass_mₑ": 1.9, "effective_density_of_conduction_states_at_300_K_per_cm3": 6.4e+19, "conduction_bottom_at": "zone-boundary point k = (0.5, 0, 0.5)", "distance_to_the_next_conduction_band_eV": 0.66, "hole_mass_mₑ": 4.0, "hole_masses_by_direction_mₑ": {"in the ab plane": 2.8, "along c": 30}, "hole_density_of_states_mass_mₑ": 5.9, "effective_density_of_valence_states_at_300_K_per_cm3": 3.6e+20, "valence_top_at": "Γ", "distance_to_the_next_valence_band_eV": 0.0}, "ground_state": {"method": "r²SCAN+rVV10", "program": "dft", "energy_above_hull_meV_per_atom": 38, "magnetic_order": "none"}, "notes_on_the_results": {"notes": ["Two bands meet at the valence top, to within 5 meV."]}, "run_times": {"this_property": ["r²SCAN+rVV10 single point with band energies, 2 runs (8 atoms, 64 k-points): 13 s (bands at 42 k-points) and 14 s (bands at 64 k-points) on 4 vCPUs (Intel Xeon).", "r²SCAN+rVV10 single point with band energies, 4 runs (8 atoms, 64 k-points): from 8 s (bands at 179 k-points) to 11 s (bands at 320 k-points) on 16 vCPUs (Intel Xeon), summing to 38 s.", "BoltzTraP2, band interpolation and Boltzmann transport (8 atoms, 6 bands, 442 irreducible k-points): 38 s on 4 vCPUs (Intel Xeon).", "Together these used 14 vCPU-minutes."]}}